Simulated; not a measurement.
{"formula": "Ag2AlBSe4", "space_group": "I-4", "property": "point defect", "of": {"defect": "Mg on Al's site"}, "method": {"name": "r²SCAN supercell at one k-point, searched from several starting structures in PBEsol, corrected for its size, and set against HSE06's band edges", "program": "VASP 6.6.1, with our DFT code for the band edges and the permittivity, and pydefect 0.10.1 for the correction", "known_error": "Twenty-four acceptors' levels were 0.26 eV from measured ones on average, and mostly too deep; formation energies were 0.5 eV off for Schottky and Frenkel pairs, nearly all in halides, and a like calculation of neutral oxygen vacancies was 0.8 eV off."}, "notes": ["Charges from +1 to −1 were calculated, in a supercell of 48 atoms whose images lie 10.6 Å apart. There, at one mean-value k-point, away from Γ, VASP relaxed eight defect structures with PBEsol, and then, with r²SCAN, the best at each charge that the defect held. A relaxation stops, often at its first step in the second functional, once it is predicted to gain under 4 meV more in the first or 8 meV in the second, and that gain is counted. One that runs out of steps may have up to 50 meV left. The size correction (after Kumagai and Oba) uses a static permittivity of 8.7 to 9.8 by axis.", "The remaining notes are on the crystal's structure and ground state.", "r²SCAN puts Cu's and Ag's filled d levels too high, so such a compound's gap is typically 0.6 to 1.1 eV too narrow, and can close."], "caution": "Some of these results are doubtful; see the notes after them.", "structure": {"cell": {"a": 5.87, "c": 10.145}, "sites": [["Ag", "2a", 0, 0, 0], ["Ag", "2c", 0, 0.5, 0.25], ["Al", "2b", 0, 0, 0.5], ["B", "2d", 0, 0.5, 0.75], ["Se", "8g", 0.191, 0.2773, 0.635]], "relaxed_in": "r²SCAN", "starting_structure": "a calculated one from the Alexandria database"}, "values": {"host_band_gap_eV": 2.36, "stable_charges": [0, -1], "transition_levels": [{"charges": "0/-1", "above_valence_band_eV": 0.21, "below_conduction_band_eV": 2.15, "kind": "probably a shallow acceptor"}], "formation_energy_with_fermi_level_at_valence_band_top_eV": {"0": 0.89, "-1": 1.1}, "formation_energy_with_fermi_level_in_mid_gap_eV": -0.08, "growth_for_these_energies": {"favours_the_defect": "most", "chemical_potentials_from_elements_at_0_K_eV": {"Mg": -2.84, "Al": -2.59}, "in_equilibrium_with": ["the phases into which the crystal would decompose, in its place", "solid BSe from our own calculations", "solid BSe₂ from the Materials Project", "solid Ag₉AlSe₆ from the Materials Project", "solid AgAlSe₂ from the Materials Project", "solid MgSe from the Materials Project"]}, "unpaired_electrons": {"0": 1, "-1": 0}}, "ground_state": {"method": "r²SCAN", "program": "our DFT code", "energy_above_hull_meV_per_atom": 37, "magnetic_order": "none"}, "notes_on_the_results": {"notes": ["Aligned by the mean electrostatic potential, HSE06's valence-band top lies 0.41 eV below r²SCAN's, and its conduction-band bottom 0.17 eV above r²SCAN's, whose gap is 1.78 eV with the supercell's settings. Unless it is said below, a deep level stays put while those edges move, so its depth changes by that edge's shift.", "At a charge of 0 the hole has a wide orbital made of the band's own states, so that hole's energy is counted from the valence-band top, and moves with it from r²SCAN to HSE06.", "At a charge of −1, it has 4 Se at 2.51 Å, where Al had 4 Se at 2.40 Å. At a charge of 0, with one unpaired electron, it has 4 Se at 2.52 Å, where Al had 4 Se at 2.40 Å.", "These energies put the crystal 37 meV per atom above its competing phases of other formulas, so it is taken as level with them, which narrows the chemical potentials' range or fixes them.", "The following capture's numbers are only for information, and aren't settled, since a carrier has a wide orbital, which so small a cell confines. At a charge of 0 the defect can capture an electron from the conduction-band bottom, which frees 2.15 eV. The atoms then move, by 1.1 amu^½ Å in mass-weighted distance, and give 0.07 eV to phonons, so the emission peaks at 2.08 eV. Of that relaxation, 0.06 eV is the correction for the cell's size, mostly for the ions' polarisation beyond it. The motion and its forces are only those within the cell. They relax too little within the cell for the phonons' energy to be told from noise, but by a classical estimate the band is 0.14 eV wide at half its height at 300 K. As it came, that energy is 35 meV, for a Huang–Rhys factor of 2.0, which is only for information. The two states' parabolas cross 15.0 eV up, which is the classical barrier to capture without light. Any error in HSE06's gap passes into these energies.", "With the Fermi level less than 1.26 eV below the conduction-band bottom its energy is below zero, so it would form until it had pushed the Fermi level back.", "The level (0/−1) is probably shallow, since nearly all of its depth is the correction for the cell's size. Only the nearest neighbours are listed, so longer bonds may be left out."]}, "run_times": {"this_property": ["Our DFT code, r²SCAN single point (8 atoms, 4×4×4 k-mesh): 5 s on 4 vCPUs (AMD EPYC 9R45).", "Our DFT code, HSE06 single point with band energies (8 atoms, 4×4×4 k-mesh, bands at 1 k-point): 47 s on 16 vCPUs (AMD EPYC).", "Our DFT code, r²SCAN single point with band energies (8 atoms, 5×5×5 k-mesh, bands at 4 k-points): 10 s on 4 vCPUs (AMD EPYC).", "Our DFT code, r²SCAN DFPT Γ-point phonons, permittivity and Born charges with their ground state (8 atoms, 5×5×5 k-mesh, further k-points of its own for the field's response): 48 s on 16 vCPUs (AMD EPYC).", "pydefect, finite-size charge corrections, 9 runs: 2 to 3 s each on 4 vCPUs (AMD EPYC), summing to 20 s.", "Its runs, timed or not, include those on the perfect crystal, and any on an element, but not those behind its hull of competing phases."]}}